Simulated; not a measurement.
{"formula": "Na3Ce2MgS6", "space_group": "C2/m", "property": "band gap", "method": {"name": "HSE06, without phonons or spin–orbit coupling", "program": "dft", "known_error": "We have no test on such magnets, and in our tests on 44 magnetic insulators of 3d metals HSE06 missed the measured gap by 0.7 eV on average."}, "notes": ["Whether the gap is direct is judged in the zone of the magnetic cell, which is twice as large as the crystal's primitive cell and folds its bands.", "The remaining notes are on the crystal's structure and ground state.", "r²SCAN leaves the 4f electron of trivalent Ce at the Fermi level, which can make an insulator a metal. A partly filled 4f shell has several states in r²SCAN, and a calculation can end in one that is up to 0.1 eV per atom above the lowest.", "r²SCAN can give a metal moments that are too large, or that the real one lacks, and can choose the wrong order."], "caution": "Some of these results are doubtful; see the notes after them.", "values": {"band_gap_eV": 0.13, "gap_type": "direct", "least_direct_gap_eV": 0.13, "sizes_of_the_largest_moments_within_atomic_spheres_μB": {"Ce": 0.63}}, "structure": {"cell": {"a": 6.929, "b": 11.991, "c": 6.987, "beta": 109.29}, "sites": [["Na", "2a", 0, 0, 0], ["Na", "4g", 0, 0.3346, 0], ["Ce", "4h", 0, 0.1669, 0.5], ["Mg", "2d", 0, 0.5, 0.5], ["S", "4i", 0.2512, 0, 0.7263], ["S", "8j", 0.2382, 0.3375, 0.7275]], "relaxed_in": "r²SCAN", "starting_structure": "a calculated one from the Alexandria database"}, "ground_state": {"method": "r²SCAN", "program": "dft", "energy_above_hull_meV_per_atom": 8, "band_gap_eV": 0.0, "magnetic_order": "antiferromagnetic", "kind_of_order_is_decided_in_this_method": false}, "notes_on_the_results": {"notes": ["HSE06's state is the lower of two that were found with the d or f orbitals filled differently, by 10 meV per atom.", "The remaining notes are on the crystal's structure and ground state.", "The magnetic order is undecided, since the states that were compared may fill their orbitals differently.", "The ground state's Fermi level lies less than 0.1 eV above a gap of about 1.3 eV, with 2 electrons between them for every 24 atoms, and less than 0.1 eV below a gap of about 0.6 eV, with 2 holes between them for every 24 atoms."]}, "run_times": {"this_property": ["HSE06 single point with band energies, 3 runs (24 atoms, 24 k-points, spin-polarised): from 30 min to 66 min (both of those: bands at 4 k-points) on 32 vCPUs (Intel Xeon), summing to 2.1 h.", "PBEsol+U single point, 2 runs (24 atoms, 9 k-points, spin-polarised): 32 s to 4.6 min each on 4 vCPUs (Intel Xeon).", "PBEsol+U search for the lowest filling of the orbitals (24 atoms, 9 k-points, spin-polarised, light settings): 8.0 min on 4 vCPUs (Intel Xeon).", "Together these used 68 vCPU-hours."]}}